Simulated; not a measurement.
{"formula": "Ca2ScTaO6", "space_group": "P2_1/m", "property": "band gap", "method": {"name": "HSE06, without phonons or spin–orbit coupling, but for the values that name the coupling", "program": "dft"}, "notes": ["The change that spin–orbit coupling makes to the gap is from HSE06 made self-consistent with it.", "Coordinates of k are in the reciprocal axes of the conventional cell."], "caution": "The crystal's structure or ground state is in some doubt; see the notes after the results.", "structure": {"cell": {"a": 5.5, "b": 7.823, "c": 5.678, "beta": 90.21}, "sites": [["Ca", "2e", 0.0137, 0.25, 0.4396], ["Ca", "2e", 0.4945, 0.25, 0.9561], ["Sc", "2a", 0, 0, 0], ["Ta", "2d", 0.5, 0, 0.5], ["O", "2e", 0.5955, 0.25, 0.5306], ["O", "2e", 0.9008, 0.25, 0.0382], ["O", "4f", 0.2103, 0.0503, 0.6904], ["O", "4f", 0.3115, 0.0505, 0.2121]], "relaxed_in": "r²SCAN", "starting_structure": "a calculated one from the Open Quantum Materials Database"}, "values": {"band_gap_eV": 5.01, "gap_type": "indirect", "valence_top_at": "zone-boundary point k = (0.5, 0, −0.5)", "conduction_bottom_at": "Γ", "least_direct_gap_eV": 5.07, "least_direct_gap_at": "Γ", "band_gap_with_spin_orbit_eV": 4.94, "least_direct_gap_with_spin_orbit_eV": 5.0}, "ground_state": {"method": "r²SCAN", "program": "dft", "energy_above_hull_meV_per_atom": 23, "band_gap_eV": 3.89, "band_gap_with_spin_orbit_eV": 3.81, "magnetic_order": "none"}, "notes_on_the_results": {"notes": ["The remaining notes are on the crystal's structure and ground state.", "The crystal lies 23 meV per atom above another structure of this formula, one from the Materials Project in space group P2_1/c."], "on_the_method": {"known_error": "In our tests on 35 oxides of early transition metals to which it gave over 4 eV, HSE06's gap was always wider than the measured one, mostly an edge of absorption, by 1.0 eV on average."}}, "run_times": {"this_property": ["HSE06 single point with band energies, 2 runs (20 atoms): 13 s (3×3×3 k-mesh, bands at 1 k-point) and 16 s (24 k-points, bands at 7 k-points) on 16 vCPUs (AMD EPYC).", "HSE06+SOC single point with band energies (20 atoms, 3×3×3 k-mesh, bands at 1 k-point): 49 s on 32 vCPUs (AMD EPYC).", "Together these used 34 vCPU-minutes."]}}